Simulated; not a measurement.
{"formula": "MnAu4Ga", "space_group": "P-1", "property": "altermagnetism and spin splitting", "method": {"name": "r²SCAN", "program": "dft", "known_error": "Its classing of a given order agreed with a second analysis for all 137 antiferromagnets in our tests, so it is as sure as the calculated order and structure."}, "notes": ["The values leave out spin–orbit coupling.", "The remaining notes are on the crystal's structure and ground state.", "r²SCAN can give a metal moments that are too large, or that the real one lacks, and can choose the wrong order."], "values": {"is_altermagnet": false, "largest_spin_moment_within_a_sphere_μB": 4.22}, "structure": {"cell": {"a": 5.678, "b": 5.634, "c": 7.068, "alpha": 88.62, "beta": 108.09, "gamma": 107.79}, "sites": [["Mn", "2i", 0.0588, 0.323, 0.3051], ["Au", "2i", 0.0386, 0.8251, 0.3477], ["Au", "2i", 0.2627, 0.518, 0.0122], ["Au", "2i", 0.2629, 0.017, 0.0289], ["Au", "2i", 0.4052, 0.6376, 0.6273], ["Ga", "2i", 0.4264, 0.1415, 0.67]], "relaxed_in": "r²SCAN", "starting_structure": "a calculated one from the Alexandria database"}, "ground_state": {"method": "r²SCAN", "program": "dft", "energy_above_hull_meV_per_atom": 53, "magnetic_order": "antiferromagnetic"}, "notes_on_the_results": {"notes": ["In the calculated order, spins are parallel out to 3.77 Å, and opposed in all of the Mn–Mn pairs at 4.52 Å and in all at 4.65 Å. The real crystal's pattern can be another.", "It isn't an altermagnet, since a translation takes one spin's atoms to the other's, which makes the two spins' bands the same at every k-point. None of the orders that were searched is one."]}}